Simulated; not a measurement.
{"formula": "ScNbC2", "space_group": "P6_3/mmc", "property": "relaxed structure and formation energy", "method": {"name": "r²SCAN", "program": "dft", "known_error": "On alloys and other crystals with few anions or none in our tests, it missed measured formation enthalpies by 0.05 eV per atom and volumes by 1.5% on average. Its competing phases and elements may have used any of our builds. Put on one zero, their energies agreed within 0.13 meV per atom in nine of ten, but about one magnetic run in fifty ended in another state."}, "notes": ["A learned potential took the relaxation's first steps, and DFT finished it. No distortion of lower symmetry was looked for, except any that an order of spins or orbitals brings, so the crystal may be unstable against one.", "The hull is built from a list of measured and predicted phases of these elements, in the same method. Most of those were relaxed by a learned potential and then loosely by DFT, which in a few left the potential's cell as it was.", "In our tests the cohesive energies of 22 transition metals missed by 0.4 eV per atom on average, and a compound carries its elements' errors in proportion.", "The states at the Fermi level are averaged over about 0.1 eV.", "The formation energy is relative to hcp Sc (ferromagnetic in r²SCAN, unlike the real metal; the moments lower that metal by about 40 meV per Sc atom), bcc Nb and graphite."], "caution": "Some of these results are doubtful; see the notes after them.", "values": {"formation_energy_eV_per_atom": -0.63, "energy_above_hull_meV_per_atom": 118, "cohesive_energy_eV_per_atom": 7.05, "band_gap_eV": 0.0, "states_at_fermi_level_per_eV_per_atom": 0.16, "unenhanced_sommerfeld_coefficient_mJ_per_K2_per_mol_of_atoms": 0.38, "density_g_per_cm3": 5.71, "volume_Å3_per_atom": 11.77, "magnetic_order": "none", "dimensions_of_bonding": 3, "is_polar": false, "nearest_neighbours_Å": {"Nb–C": 2.24, "Sc–C": 2.31}, "neighbours": {"Sc": "6 C at 2.31 Å, 6 Nb at 3.21 Å and 6 Sc at 3.23 Å [ScC₆ octahedron]", "Nb": "6 C at 2.24 Å, 6 Sc at 3.21 Å and 6 Nb at 3.23 Å [distorted NbC₆ trigonal prism]", "C": "3 Nb at 2.24 Å and 3 Sc at 2.31 Å"}, "lowest_mixture_of_other_formulas": [{"formula": "ScNb2C3", "space_group": "Pnma", "share_of_atoms": 0.5, "formation_energy_eV_per_atom": -0.737, "structure_is_from": "Alexandria"}, {"formula": "Sc3Nb3C5", "space_group": "P1", "share_of_atoms": 0.306, "formation_energy_eV_per_atom": -0.761, "structure_is_from": "our own calculations"}, {"formula": "Sc3C4", "space_group": "P4/mnc", "share_of_atoms": 0.194, "formation_energy_eV_per_atom": -0.554, "structure_is_from": "the Materials Project"}], "energy_above_that_mixture_meV_per_atom": 79}, "structure": {"cell": {"a": 3.228, "c": 10.437}, "sites": [["Sc", "2a", 0, 0, 0], ["Nb", "2c", "1/3", "2/3", 0.25], ["C", "4f", "1/3", "2/3", 0.6316]], "relaxed_in": "r²SCAN", "before_relaxation": {"source": "a calculated one from the Alexandria database", "space_group": "P6_3/mmc", "cell": {"a": 3.246, "c": 10.422}, "sites": [["Sc", "2a", 0, 0, 0], ["Nb", "2c", "1/3", "2/3", 0.25], ["C", "4f", "1/3", "2/3", 0.6313]]}}, "notes_on_the_results": {"notes": ["Through its 6 C, Sc shares edges with 6 Sc and 6 Nb, and corners with 6 Nb. Through its 6 C, Nb shares edges with 6 Sc and 6 Nb, and corners with 6 Sc.", "The crystal lies 118 meV per atom above another structure of this formula, one from OQMD in space group R-3m. That structure has a formation energy of −0.748 eV per atom and 11.8 Å³ per atom, and is listed with 4 atoms in its primitive cell. On its own mesh of k-points, that structure's gap is zero in r²SCAN.", "No lower state came from starting with parallel spins.", "Its electrons could fill whole bands, but these overlap the next by at least 1.82 eV."]}, "run_times": {"relaxation_and_ground_state": ["The learned potential PET-MAD, first guess at the structure, which DFT may not use (8 atoms): 15 s on 4 vCPUs (AMD EPYC).", "r²SCAN single point, 5 runs (8 atoms): from 5 s (147 k-points, spin-polarised) to 8 s (484 k-points, spin-polarised, light settings) on 4 vCPUs (AMD EPYC), summing to 32 s.", "r²SCAN relaxation (8 atoms, 576 k-points, 6 steps): 10 s on 4 vCPUs (AMD EPYC).", "r²SCAN single point with band energies (8 atoms, 576 k-points, bands at 194 k-points): 8 s on 4 vCPUs (AMD EPYC).", "Together these used 4.3 vCPU-minutes."]}}